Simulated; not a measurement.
{"formula": "AgBiCr2O8", "space_group": "I-4", "property": "point defect", "of": {"defect": "Sn on Bi's site"}, "method": {"name": "HSE06 supercell at one k-point, with the atoms held where r²SCAN left them after a search in PBEsol, and corrected for its size", "program": "VASP 6.6.1, with our DFT code for the band gap and the permittivities, and pydefect 0.10.1 for the correction"}, "notes": ["Only the nearest neighbours are listed, so longer bonds may be left out.", "In such a compound of Bi and Cr, HSE06's gap may be too wide as well as too narrow, and the levels' depths err with it.", "The remaining notes are on the crystal's structure and ground state.", "The gap in r²SCAN is typically 20 to 30% too narrow, by our tests.", "With spin–orbit coupling a gap in r²SCAN is usually too narrow, so it needn't be nearer the real one than the gap without."], "caution": "Some of these results are doubtful; see the notes after them.", "values": {"host_band_gap_eV": 2.54, "stable_charges": null, "transition_levels": [{"charges": "+1/0", "above_valence_band_eV": 1.74, "below_conduction_band_eV": 0.8}, {"charges": "0/-1", "above_valence_band_eV": null, "below_conduction_band_eV": null}]}, "structure": {"cell": {"a": 5.069, "c": 11.626}, "sites": [["Ag", "2a", 0, 0, 0], ["Bi", "2c", 0, 0.5, 0.25], ["Cr", "2b", 0, 0, 0.5], ["Cr", "2d", 0, 0.5, 0.75], ["O", "8g", 0.1232, 0.2398, 0.4201], ["O", "8g", 0.1295, 0.7435, 0.8259]], "relaxed_in": "r²SCAN", "starting_structure": "a measured one from the Crystallography Open Database"}, "ground_state": {"method": "r²SCAN", "program": "our DFT code", "energy_above_hull_meV_per_atom": 0, "magnetic_order": "none"}, "notes_on_the_results": {"notes": ["By its imaginary polar vibration the perfect crystal would distort at 0 K, and these numbers are for the undistorted form.", "Charges from +1 to −1 were calculated, in a supercell of 60 atoms whose images lie 9.9 Å apart. There, at one mean-value k-point, away from Γ, VASP relaxed nine defect structures with PBEsol, and then, with r²SCAN, the best at each charge that the defect held. A relaxation stops, often at its first step in the second functional, once it is predicted to gain under 4 meV more in the first or 8 meV in the second, and that gain is counted. One that runs out of steps may have up to 50 meV left. The size correction (after Kumagai and Oba) uses a static permittivity taken as 139 to over 200 by axis. In our DFT code's perturbation theory with r²SCAN a polar vibration is imaginary, at 24i cm⁻¹, so the crystal has no static permittivity of its own, and that vibration is taken as real and very soft.", "VASP then ran HSE06 on four of the defect's structures and on the perfect cell, with the atoms held. Those are the states that were stable in r²SCAN or might become so, and the hybrid hasn't tested any other charge. The valence-band top is the perfect cell's highest level, moved by r²SCAN's step from its k-point to the true top, and the gap of 2.5 eV is HSE06's by our DFT code. These values leave out spin–orbit coupling, which narrows the ground state's gap by 0.21 eV.", "The study in r²SCAN has these doubts. At a charge of −1, but for the move of the conduction-band bottom to HSE06's, electrons are bound hardly more deeply than in the perfect crystal, if at all, and may lie on the host. So that charge isn't counted. Whether a charge more negative than +1 is stable isn't known, since that turns on an energy that this method can't give. The hybrid ran only on its structures, so a level beside a charge of −1 isn't settled here either.", "As the Fermi level rises through the gap, the defect's charge seems to go from +1 to 0, then −1. (+1/0) lies 1.74 eV above the valence-band top and 0.80 eV below the conduction-band bottom. (0/−1) isn't settled, and came out 1.96 eV above the valence-band top and 0.58 eV below the conduction-band bottom.", "Counting from the valence-band top, the study from r²SCAN's energies, in the same gap, has (+1/−1) at 1.79 eV. Not all of that study's levels are settled.", "At a charge of −1, it has 8 O at 2.43 to 2.51 Å, where Bi had 8 O at 2.45 Å. At a charge of 0, with one unpaired electron and 79% of the atoms' spin on one Cr, it has 6 O at 2.09 to 2.16 Å, where Bi had 8 O at 2.45 Å (of which 2 O are now 3.05 Å away), and lies 0.4 Å off the site. At a charge of +1, it has 6 O at 2.08 to 2.13 Å, where Bi had 8 O at 2.45 Å (of which 2 O are now 3.10 Å away), and lies 0.5 Å off the site.", "At a charge of 0, HSE06 leaves a force of 1.6 eV/Å, net of any in the perfect cell, on an atom, so that state might gain up to some tenths of an eV by relaxing."], "on_the_method": {"known_error": "Twenty donors' levels were 0.13 eV from measured ones on average, but the eight deeper than 0.1 eV were 0.3 off and the worst 1.2."}}, "run_times": {"this_property": ["Our DFT code, r²SCAN single point (12 atoms, 75 k-points): 8 s on 4 vCPUs (Intel Xeon).", "Our DFT code, HSE06 single point with band energies (12 atoms, 75 k-points, bands at 5 k-points): 2.1 min on 16 vCPUs (Intel Xeon).", "Our DFT code, r²SCAN single point with band energies (12 atoms, 128 k-points, bands at 4 k-points): 11 s on 4 vCPUs (Intel Xeon).", "Our DFT code, r²SCAN DFPT Γ-point phonons, permittivity and Born charges with their ground state (12 atoms, 128 k-points, further k-points of its own for the field's response): 30 s on 16 vCPUs (AMD EPYC).", "Our DFT code, r²SCAN DFPT Γ-point phonons with their ground state (12 atoms, 432 k-points): 62 s on 16 vCPUs (AMD EPYC).", "pydefect, finite-size charge corrections, 16 runs: 2 to 4 s each on 4 vCPUs, summing to 42 s.", "Its runs, timed or not, include those on the perfect crystal, and the semilocal search for the defect's structures."]}}